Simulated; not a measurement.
{"formula": "Ba2PmUO6", "space_group": "Fm-3m", "property": "relaxed structure and formation energy", "method": {"name": "r²SCAN+U (U = 1 eV on uranium)", "program": "our DFT code", "known_error": "On oxides and halides of Ce and uranium in our tests, it missed measured formation enthalpies by 0.04 eV per atom on average."}, "notes": ["A learned potential took the relaxation's first steps, and DFT finished it. No distortion of lower symmetry was looked for, except any that an order of spins or orbitals brings, so the crystal may be unstable against one.", "The values with spin–orbit coupling rest on a further run, with no atom moved and the spins started along c. All the others leave it out.", "The hull is built from a list of measured and predicted phases of these elements, in the same method. Most of those were relaxed by a learned potential and then loosely by DFT, which in a few left the potential's cell as it was.", "The energies of the metals with a U, and of O₂, F₂ and Cl₂, each have a shift that is fitted to measured formation enthalpies.", "The density takes Pm's mass number as 145.", "Our list of phases has no other structure of this formula, so none was compared.", "Pm is calculated as trivalent, with its 4f electrons held in the core, so their moment and levels are left out. Its PAW file is pslibrary's, regenerated with an added f projector that was set by agreement with VASP.", "Holding 4f in the core leaves false steps in formation energy from one lanthanide to the next. In our tests against measurement, and relative to La₂O₃, the sesquioxides in plain r²SCAN are bound too weakly by 0.4 eV for each Pr, 0.25 for Nd and 0.1 for Sm, and too strongly by up to 0.1 for Tb to Er and 0.2 for Tm. Gd's and Lu's, with 4f in the valence, are 0.15 and 0.2 too weak on that scale. The steps are smaller in alloys. The energy above the hull mostly cancels these steps. A frozen 4f shell overstates the lanthanides' contraction. In our r²SCAN tests against measured cells, insulators' volumes were typically 2% too large with Pr or Nd and 1 to 2% too small with Dy to Tm, against 0.5% too large with Y, La or Lu.", "The moments on uranium are the spins alone, without the orbital moment, which opposes the spin and is usually as large or larger. The real moments on uranium, and their order, may be quite different, or they may vanish.", "Its gap is called direct or indirect in the zone of the magnetic cell, which is twice as large as the crystal's primitive cell and folds its bands.", "The formation energy isn't corrected for spin–orbit coupling.", "In our tests on UO₂, CeO₂ and CeF₃, the gap in r²SCAN+U was about 1 to 3 eV too narrow (against the measured gaps in Chen and Kaltsoyannis, J. Phys. Chem. C 126, 11426, 2022; Lukens et al., Chemical Science, 2023; and Itoh et al., Journal of Luminescence, 2009).", "With spin–orbit coupling a gap in r²SCAN+U is usually too narrow, so it needn't be nearer the real one than the gap without.", "Its values with spin–orbit coupling are our DFT code's without it, plus the changes that VASP finds in r²SCAN+U, since our DFT code can't add it with our PAW files that hold 4f electrons in the core.", "r²SCAN+U can choose the wrong magnetic order, or give one to a crystal that really has none."], "caution": "Some of these results are doubtful; see the notes after them.", "values": {"formation_energy_eV_per_atom": -3.489, "energy_above_hull_meV_per_atom": 0, "band_gap_eV": 2.81, "gap_is_direct": true, "least_direct_gap_eV": 2.81, "density_g_per_cm3": 7.12, "volume_Å3_per_atom": 17.57, "magnetic_order_without_4f_moments": "antiferromagnetic", "kind_of_order_is_decided_in_this_method": true, "net_moment_without_4f_moments_μB_per_formula_unit": 0.0, "band_gap_with_spin_orbit_eV": 2.55, "dimensions_of_bonding": 3, "is_polar": false, "nearest_neighbours_Å": {"U–O": 2.14, "Pm–O": 2.3, "Ba–O": 3.14}, "neighbours": {"Ba": "12 O at 3.14 Å [BaO₁₂ cuboctahedron]", "Pm": "6 O at 2.30 Å [PmO₆ octahedron]", "U": "6 O at 2.14 Å [UO₆ octahedron]", "O": "1 U at 2.14 Å, 1 Pm at 2.30 Å and 4 Ba at 3.14 Å"}, "shortest_distances_of_other_pairs_Å": {"Ba–Pm": 3.85, "Ba–U": 3.85}, "lowest_mixture_of_other_formulas": [{"formula": "BaPm2O4", "space_group": "Pnma", "share_of_atoms": 0.35, "formation_energy_eV_per_atom": -3.522, "structure_is_by_analogy": true}, {"formula": "Ba2U2O7", "space_group": "Imma", "share_of_atoms": 0.275, "formation_energy_eV_per_atom": -3.538, "structure_is_from": "the Materials Project"}, {"formula": "Ba17U11O42", "space_group": "P-1", "share_of_atoms": 0.219, "formation_energy_eV_per_atom": -3.412, "structure_is_from": "the Materials Project"}, {"formula": "Ba3UO6", "space_group": "P2_1/c", "share_of_atoms": 0.156, "formation_energy_eV_per_atom": -3.296, "structure_is_by_analogy": true}], "energy_above_that_mixture_meV_per_atom": -22}, "structure": {"cell": {"a": 8.891}, "sites": [["Ba", "8c", 0.25, 0.25, 0.25], ["Pm", "4a", 0, 0, 0], ["U", "4b", 0.5, 0.5, 0.5], ["O", "24e", 0.259, 0, 0]], "relaxed_in": "r²SCAN+U (U = 1 eV on uranium)", "before_relaxation": {"source": "a calculated one from the Alexandria database", "space_group": "Fm-3m", "cell": {"a": 8.938}, "sites": [["Ba", "8c", 0.25, 0.25, 0.25], ["Pm", "4a", 0, 0, 0], ["U", "4b", 0.5, 0.5, 0.5], ["O", "24e", 0.2591, 0, 0]]}}, "notes_on_the_results": {"notes": ["Through its 12 O, Ba shares faces with 6 Ba, 4 Pm and 4 U, and corners with 12 Ba. Through its 6 O, Pm shares faces with 8 Ba, and corners with 6 U. Through its 6 O, U shares faces with 8 Ba, and corners with 6 Pm.", "The formation energy is relative to bcc Ba, double hcp Pm, uranium's fitted energy and O₂'s fitted energy.", "The relaxed crystal is itself among the listed phases, one built by analogy with a form of Ba₂SmUO₆.", "Promethium and uranium have no stable isotopes, so this crystal is radioactive.", "Occupations of the f shells' natural orbitals, out of 1 for each spin, with U = 1 eV on uranium: U, majority 1.00, 0.23 × 3, 0.08 × 3 and minority 0.18 × 3, 0.08 × 3, 0.00. These 5f orbitals are found without spin–orbit coupling, which would mix them, so the real states are combinations of them.", "The electrons with a U may settle in several states, and this is the lowest that a search found in this cell.", "In VASP's r²SCAN+U, the gap with spin–orbit coupling is 2.52 eV, against 2.78 eV without it. Its band edges weren't searched for again with spin–orbit coupling, so its gap with that may be too wide. VASP's runs for spin–orbit coupling didn't start from its filling of the orbitals, and with a U they may have ended in others."]}, "run_times": {"relaxation_and_ground_state": ["The learned potential PET-OMat, first guess at the structure, which DFT may not use (10 atoms): 13 s on 4 vCPUs (AMD EPYC).", "Our DFT code, r²SCAN+U single point, 9 runs: from 6 s (10 atoms, 4×4×4 k-mesh, light settings) to 49 s (20 atoms, 32 k-points, spin-polarised, light settings) on 4 vCPUs (Intel Xeon), summing to 3.5 min.", "Our DFT code, r²SCAN+U single point (20 atoms, 108 k-points, spin-polarised): 15 s on 16 vCPUs (Intel Xeon).", "Our DFT code, r²SCAN+U search for the lowest filling of the orbitals, 2 runs (16 k-points, spin-polarised, light settings): 25 s (20 atoms) and 57 s (10 atoms) on 4 vCPUs (Intel Xeon).", "Our DFT code, r²SCAN+U relaxation (10 atoms, 4×4×4 k-mesh, spin-polarised, 5 steps): 51 s on 4 vCPUs (Intel Xeon).", "Our DFT code, r²SCAN+U single point with band energies, 2 runs (20 atoms, 108 k-points, spin-polarised): 26 s (bands at 40 k-points) and 27 s (bands at 28 k-points) on 16 vCPUs (Intel Xeon)."]}}